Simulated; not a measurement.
{"formula": "Na3PaZr2Se6", "space_group": "P-1", "property": "Bader charges", "method": {"name": "r²SCAN, with Bader's analysis of the density", "program": "our DFT code", "known_error": "In our tests on over 100 crystals, our DFT code's and VASP's mean charges of an element differed by 0.01 e in the median, and by about 0.3 e at most, in perchlorates, where our DFT code's match a calculation with all the electrons."}, "notes": ["A Bader charge is not an oxidation state: in a salt it's usually smaller, and in an alloy it also counts how the atoms share the space.", "Our own script averages the atoms' charges, and gives any maximum of the density on a bond between two like atoms of a non-metal or metalloid to those atoms.", "Electrons between the atoms, as in an electride, count as an atom's unless the density has a maximum there.", "The values leave out spin–orbit coupling.", "The remaining notes are on the crystal's structure and ground state.", "Few compounds of Pa have been made, so a missing competing phase is likelier than usual.", "A partly filled 5f shell has several states in r²SCAN, and a calculation can end in one that is up to 0.1 eV per atom above the lowest, with another gap and another ranking of the magnetic orders. In our tests, r²SCAN's volumes for metals with moments on uranium, plutonium or americium ran from 6% too small to 15% too large. An order of the 5f electrons can distort a crystal far more here than it really does: in our tests it strained a cubic one by 3.5%.", "The ground state's moments on protactinium are the spins alone, without the orbital moments that spin–orbit coupling brings. The real moments on protactinium, and their order, may be quite different, and in many such metals they vanish.", "DFT can miss strong correlation in the 5f bands of protactinium, so the real states at the Fermi level may be quite different.", "r²SCAN can give a metal moments that are too large, or that the real one lacks, and can choose the wrong order."], "values": {"mean_charges_e": {"Na": 0.86, "Pa": 1.96, "Zr": 1.74, "Se": -1.34}, "mean_basin_volumes_Å3": {"Na": 9.3, "Pa": 21.2, "Zr": 15.5, "Se": 34.3}}, "structure": {"cell": {"a": 6.8, "b": 6.8, "c": 7.485, "alpha": 72.33, "beta": 81.36, "gamma": 60.08}, "sites": [["Na", "1a", 0, 0, 0], ["Na", "2i", 0.3259, 0.3421, 0.0013], ["Pa", "1g", 0, 0.5, 0.5], ["Zr", "2i", 0.3464, 0.8446, 0.5002], ["Se", "2i", 0.0025, 0.7686, 0.7272], ["Se", "2i", 0.3408, 0.0793, 0.7408], ["Se", "2i", 0.3439, 0.5792, 0.2722]], "relaxed_in": "r²SCAN", "starting_structure": "a calculated one from the Alexandria database"}, "ground_state": {"method": "r²SCAN", "program": "our DFT code", "energy_above_hull_meV_per_atom": 44, "magnetic_order": "antiferromagnetic"}, "notes_on_the_results": {"notes": ["The remaining notes are on the crystal's structure and ground state.", "The crystal's relaxation began in space group C2/m with 12 atoms in the primitive cell, and didn't keep that symmetry.", "Against the structure on which the magnetic orders were first compared, the lowest one's relaxation shifts atoms by up to 0.16 Å."]}, "run_times": {"this_property": ["Our DFT code, r²SCAN single point with Bader charges (24 atoms, 180 k-points, spin-polarised): 4.0 min on 16 vCPUs (Intel Xeon)."]}}